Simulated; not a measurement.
{"formula": "Nb3Au2N", "space_group": "P4_132", "property": "relaxed structure and formation energy", "method": {"name": "r²SCAN", "program": "our DFT code", "known_error": "On alloys and other crystals with few anions or none in our tests, it missed measured formation enthalpies by 0.05 eV per atom and volumes by 1.5% on average. Its competing phases and elements may have used any of our builds. Put on one zero, their energies agreed within 0.13 meV per atom in nine of ten, but about one magnetic run in fifty ended in another state."}, "notes": ["A learned potential took the relaxation's first steps, and DFT finished it. No distortion of lower symmetry was looked for, except any that an order of spins or orbitals brings, so the crystal may be unstable against one.", "The values with spin–orbit coupling rest on a further run, with no atom moved. All the others leave it out. In our tests on six compounds, our DFT code and VASP differed by 0.01 eV per atom on average in the coupling's effect on the formation energy.", "The hull is built from a list of measured and predicted phases of these elements, in the same method. Most of those were relaxed by a learned potential and then loosely by DFT, which in a few left the potential's cell as it was.", "In our tests the cohesive energies of 22 transition metals missed by 0.4 eV per atom on average, and a compound carries its elements' errors in proportion.", "The states at the Fermi level are averaged over about 0.1 eV.", "The formation energy is relative to bcc Nb, fcc Au and N₂ molecules.", "Our list of phases has no other structure of this formula, so none was compared."], "values": {"formation_energy_eV_per_atom": -0.61, "energy_above_hull_meV_per_atom": 0, "cohesive_energy_eV_per_atom": 5.77, "band_gap_eV": 0.0, "states_at_fermi_level_per_eV_per_atom": 0.72, "unenhanced_sommerfeld_coefficient_mJ_per_K2_per_mol_of_atoms": 1.69, "density_g_per_cm3": 12.64, "volume_Å3_per_atom": 15.04, "magnetic_order": "none", "formation_energy_with_spin_orbit_eV_per_atom": -0.642, "band_gap_with_spin_orbit_eV": 0.0, "states_at_fermi_level_with_spin_orbit_per_eV_per_atom": 0.69, "dimensions_of_bonding": 3, "is_polar": false, "nearest_neighbours_Å": {"Nb–N": 2.22, "Au–Au": 2.66}, "neighbours": {"Nb": "2 N at 2.22 Å (158° apart), 6 Au (2 at 2.88, 2 at 3.01 and 2 at 3.04 Å) and 6 Nb (2 at 2.92 and 4 at 3.02 Å)", "Au": "3 Au at 2.66 Å and 9 Nb (3 at 2.88, 3 at 3.01 and 3 at 3.04 Å)", "N": "6 Nb at 2.22 Å"}, "lowest_mixture_of_other_formulas": [{"formula": "NbAu2", "space_group": "P6/mmm", "share_of_atoms": 0.5, "formation_energy_eV_per_atom": -0.168, "structure_is_from": "the Materials Project"}, {"formula": "Nb2N", "space_group": "P-31m", "share_of_atoms": 0.5, "formation_energy_eV_per_atom": -1.052, "structure_is_from": "the Materials Project"}], "energy_above_that_mixture_meV_per_atom": 0}, "structure": {"cell": {"a": 7.12}, "sites": [["Nb", "12d", 0.125, 0.2076, 0.4576], ["Au", "8c", 0.0643, 0.0643, 0.0643], ["N", "4a", 0.375, 0.375, 0.375]], "relaxed_in": "r²SCAN", "before_relaxation": {"source": "a calculated one from the Alexandria database", "space_group": "P4_132", "cell": {"a": 7.181}, "sites": [["Nb", "12d", 0.125, 0.2076, 0.4576], ["Au", "8c", 0.064, 0.064, 0.064], ["N", "4a", 0.375, 0.375, 0.375]]}}, "notes_on_the_results": {"notes": ["No lower state came from starting with parallel or opposed spins."]}, "run_times": {"relaxation_and_ground_state": ["The learned potential PET-MAD, first guess at the structure, which DFT may not use (24 atoms): 13 s on 4 vCPUs (AMD EPYC).", "Our DFT code, r²SCAN single point, 7 runs (24 atoms): from 28 s (5×5×5 k-mesh, light settings) to 67 s (256 k-points) on 4 vCPUs (Intel Xeon), summing to 6.0 min.", "Our DFT code, r²SCAN single point, 7 runs (spin-polarised, light settings): from 18 s (24 atoms, 5×5×5 k-mesh) to 2.1 min (48 atoms, 64 k-points) on 16 vCPUs, summing to 8.1 min.", "Our DFT code, r²SCAN relaxation (24 atoms, 108 k-points, 5 steps): 12 s on 16 vCPUs (Intel Xeon).", "Our DFT code, r²SCAN single point with band energies (24 atoms, 128 k-points, bands at 51 k-points): 32 s on 16 vCPUs (Intel Xeon).", "Our DFT code, r²SCAN single point with density of states (24 atoms, 54 k-points, 432-point k-mesh for the density of states): 19 s on 16 vCPUs (Intel Xeon).", "Our DFT code, r²SCAN+SOC single point with density of states (24 atoms, 54 k-points, 432-point k-mesh for the density of states): 69 s on 16 vCPUs (Intel Xeon).", "Together these used 3.2 vCPU-hours."]}}